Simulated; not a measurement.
{"formula": "Na5Hf2F13", "space_group": "C2/m", "property": "point defect", "of": {"defect": "Al on Hf's site"}, "method": {"name": "r²SCAN supercell at one k-point, searched from several starting structures in PBEsol, corrected for its size, and set against HSE06's band edges", "program": "VASP 6.6.1, with our DFT code for the band edges and the permittivity, and pydefect 0.10.1 for the correction", "known_error": "Twenty-four acceptors' levels were 0.26 eV from measured ones on average, and mostly too deep; formation energies were 0.5 eV off for Schottky and Frenkel pairs, nearly all in halides, and a like calculation of neutral oxygen vacancies was 0.8 eV off."}, "notes": ["Charges from +1 to −1 were calculated, in a supercell of 60 atoms whose images lie 9.9 Å apart. There, at one mean-value k-point, away from Γ, VASP relaxed ten defect structures with PBEsol, and then, with r²SCAN, the best at each charge that the defect held. A relaxation stops, often at its first step in the second functional, once it is predicted to gain under 4 meV more in the first or 8 meV in the second, and that gain is counted. One that runs out of steps may have up to 50 meV left. The size correction (after Kumagai and Oba) uses a static permittivity of 5.8 to 6.8 by axis.", "This Al has no valence electron left to give once the defect's charge is −1, so at +1 the further holes are on the host's atoms. Only the nearest neighbours are listed, so longer bonds may be left out.", "The remaining notes are on the crystal's structure and ground state.", "The gap of a halide in r²SCAN is typically 25 to 35% too narrow, by our tests."], "caution": "Some of these results are doubtful; see the notes after them.", "structure": {"cell": {"a": 11.526, "b": 5.476, "c": 8.376, "beta": 97.25}, "sites": [["Na", "2a", 0, 0, 0], ["Na", "4i", 0.164, 0, 0.4278], ["Na", "4i", 0.2777, 0, 0.8456], ["Hf", "4i", 0.4268, 0, 0.2558], ["F", "2d", 0, 0.5, 0.5], ["F", "8j", 0.0619, 0.2618, 0.2498], ["F", "8j", 0.1337, 0.2741, 0.9303], ["F", "8j", 0.1814, 0.2624, 0.6429]], "relaxed_in": "r²SCAN", "starting_structure": "a measured one from the Crystallography Open Database"}, "values": {"stable_charges": null, "transition_levels": null}, "ground_state": {"method": "r²SCAN", "program": "our DFT code", "energy_above_hull_meV_per_atom": 0, "magnetic_order": "none"}, "notes_on_the_results": {"notes": ["The band edges are HSE06's, by our DFT code, 9.0 eV apart. Aligned by the mean electrostatic potential, HSE06's valence-band top lies 1.06 eV below r²SCAN's, and its conduction-band bottom 0.36 eV above r²SCAN's, whose gap is 7.60 eV with the supercell's settings. These values leave out spin–orbit coupling, which hardly changes the ground state's gap. Unless it is said below, a deep level stays put while those edges move, so its depth changes by that edge's shift.", "The defect's levels aren't settled, since at a charge of −1 the whole cell rearranged. Started from the same rearrangement, the perfect supercell gains nothing that matters in PBEsol, so the rearrangement is the defect's own, and reaches too far for this cell.", "The study goes on without counting those runs of the defect, so none of the numbers below is settled. As the Fermi level rises through the gap, the defect's charge goes from +1 to 0, then −1. (+1/0) lies 0.97 eV above the valence-band top and 8.05 eV below the conduction-band bottom. (0/−1) lies 3.16 eV above the valence-band top and 5.86 eV below the conduction-band bottom.", "At a charge of −1, it has 7 F at 1.87 to 2.24 Å, where Hf had 7 F at 2.04 to 2.11 Å. At a charge of 0, with one unpaired electron and 95% of the atoms' spin on two F, it has 6 F at 1.80 to 1.86 Å, where Hf had 7 F at 2.04 to 2.11 Å (of which 1 F is now 3.02 Å away), and lies 0.3 Å off the site, and one F atom has moved 1.0 Å off its site. At a charge of +1, it has 6 F at 1.76 to 1.98 Å, where Hf had 7 F at 2.04 to 2.11 Å (of which 1 F is now 3.08 Å away), and lies 0.4 Å off the site, and 2 F atoms have moved 2.1 Å off their sites, and two F have formed a bond of 1.65 Å.", "Formation energy, not settled: 0.75 eV with the Fermi level in mid-gap (1.13 eV at the valence-band top and −3.76 eV at the conduction-band bottom), under the conditions of growth that favour the defect most, with chemical potentials, counted from the elements at 0 K, of −12.28 eV for Al and −16.30 eV for Hf, in equilibrium with F₂ gas at 1000 K and 1 bar, solid Na₃AlF₆ from the Materials Project and solid Na₅Al₃F₁₄ from the Materials Project. Where the energy is below zero, the defect would form until it had moved the Fermi level.", "At a charge of 0 the defect can capture an electron from the conduction-band bottom, which frees 5.86 eV. Its luminescence isn't settled, since its levels aren't, so these numbers are only for information. The atoms then move, by 6.7 amu^½ Å in mass-weighted distance, and give 2.37 eV to phonons, so the emission peaks at 3.49 eV. Of that relaxation, 0.71 eV is the correction for the cell's size, mostly for the ions' polarisation beyond it. The motion and its forces are only those within the cell. By the forces that set off that motion, the phonons' mean energy is 64 meV, and so the Huang–Rhys factor is 37. That makes the band 0.92 eV wide at half its height in the cold, and 1.00 eV at 300 K. The two states' parabolas cross 1.3 eV up, which is the classical barrier to capture without light. Any error in HSE06's gap passes into these energies.", "At a charge of −1 at least one starting structure didn't settle, or rearranged the whole cell, and is left out.", "These further numbers aren't settled. Another state at a charge of −1 isn't counted, since the whole cell rearranged. If it is counted, then by r²SCAN's own states, at +1, 0 and −1, (0/−1) lies 2.35 eV above the valence-band top. The formation energy in mid-gap is then −0.06 eV, under the conditions of growth that favour the defect most."]}, "run_times": {"this_property": ["Our DFT code, r²SCAN single point (20 atoms, 36 k-points): 10 s on 4 vCPUs (Intel Xeon).", "Our DFT code, HSE06 single point with band energies (20 atoms, 30 k-points, bands at 2 k-points): 86 s on 16 vCPUs (Intel Xeon).", "Our DFT code, r²SCAN single point with band energies (20 atoms, 72 k-points, bands at 4 k-points): 13 s on 4 vCPUs (Intel Xeon).", "Our DFT code, r²SCAN DFPT Γ-point phonons, permittivity and Born charges with their ground state (20 atoms, 36 k-points, further k-points of its own for the field's response): 45 s on 16 vCPUs (Intel Xeon).", "pydefect, finite-size charge corrections, 12 runs: 1 to 3 s each on 4 vCPUs (AMD EPYC), summing to 22 s.", "Its runs, timed or not, include those on the perfect crystal, and any on an element, but not those behind its hull of competing phases."]}}